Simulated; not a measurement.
{"formula": "C19H10ClNO4", "space_group": "Cc", "property": "electric field gradients and quadrupole couplings", "method": {"name": "r²SCAN+rVV10", "program": "dft", "known_error": "In our tests on 74 crystals, 83 quadrupole couplings of various elements lay typically 10% from the measured ones, and within 25% four times in five, though small ones can be far off."}, "notes": ["The gradients are for atoms at rest. Vzz is the tensor's principal value of largest size. A coupling is the size of eQVzz/h, for the isotope's tabulated quadrupole moment Q (Stone, IAEA, INDC(NDS)-0833, 2021). A site's number counts its element's sites in the structure's order.", "Our tests had no ²H, and no ¹⁴N in a molecule. Where water or a CH₃, NH₃ or NH₄ group turns, a measured coupling is an average, and can be far smaller."], "caution": "Some of these results are doubtful; see the notes after them.", "structure": {"cell": {"a": 10.869, "b": 10.127, "c": 13.522, "beta": 108.58}, "sites": [["C", "4a", 0, 0.0147, 0], ["C", "4a", 0.0025, 0.3208, 0.6539], ["C", "4a", 0.0449, 0.0444, 0.1099], ["C", "4a", 0.0781, 0.328, 0.2982], ["C", "4a", 0.0926, 0.2952, 0.514], ["C", "4a", 0.104, 0.2812, 0.6189], ["C", "4a", 0.1013, 0.3528, 0.0344], ["C", "4a", 0.143, 0.3795, 0.1418], ["C", "4a", 0.1796, 0.3819, 0.9745], ["C", "4a", 0.1844, 0.2679, 0.367], ["C", "4a", 0.2014, 0.253, 0.4774], ["C", "4a", 0.2637, 0.4371, 0.1887], ["C", "4a", 0.3004, 0.4383, 0.0217], ["C", "4a", 0.3442, 0.4662, 0.1289], ["C", "4a", 0.3769, 0.1126, 0.9802], ["C", "4a", 0.3904, 0.1245, 0.0854], ["C", "4a", 0.4644, 0.1374, 0.8337], ["C", "4a", 0.4709, 0.4783, 0.6717], ["C", "4a", 0.4777, 0.1533, 0.9444], ["H", "4a", 0.0077, 0.0409, 0.2551], ["H", "4a", 0.0105, 0.3079, 0.7353], ["H", "4a", 0.0062, 0.3097, -0.0008], ["H", "4a", 0.1419, 0.0838, 0.1408], ["H", "4a", 0.1494, 0.3597, 0.8918], ["H", "4a", 0.1919, 0.238, 0.6714], ["H", "4a", 0.2964, 0.4624, 0.2709], ["H", "4a", 0.2892, 0.0715, 0.9261], ["H", "4a", 0.3134, 0.0905, 0.1136], ["H", "4a", 0.4595, 0.1353, 0.6548], ["O", "4a", 0.0597, 0.0287, 0.9386], ["O", "4a", 0.3016, 0.2062, 0.5383], ["O", "4a", 0.3653, 0.0964, 0.7692], ["O", "4a", 0.3755, 0.4637, 0.9602], ["N", "4a", 0.0555, 0.3539, 0.196], ["Cl", "4a", 0.3027, 0.1948, 0.326]], "relaxed_in": "r²SCAN+rVV10", "starting_structure": "a measured one from the Crystallography Open Database"}, "values": {"sites": {"C1": {"Vzz_1e21_V_per_m2": -3.84, "asymmetry": 0.29}, "C2": {"Vzz_1e21_V_per_m2": 3.25, "asymmetry": 0.16}, "C3": {"Vzz_1e21_V_per_m2": 2.02, "asymmetry": 0.83}, "C4": {"Vzz_1e21_V_per_m2": -2.17, "asymmetry": 0.72}, "C5": {"Vzz_1e21_V_per_m2": 2.49, "asymmetry": 0.44}, "C6": {"Vzz_1e21_V_per_m2": 3.49, "asymmetry": 0.13}, "C7": {"Vzz_1e21_V_per_m2": 3.03, "asymmetry": 0.25}, "C8": {"Vzz_1e21_V_per_m2": -2.74, "asymmetry": 0.16}, "C9": {"Vzz_1e21_V_per_m2": 2.14, "asymmetry": 0.32}, "C10": {"Vzz_1e21_V_per_m2": 3.47, "asymmetry": 0.41}, "C11": {"Vzz_1e21_V_per_m2": 3.91, "asymmetry": 0.18}, "C12": {"Vzz_1e21_V_per_m2": 2.49, "asymmetry": 0.08}, "C13": {"Vzz_1e21_V_per_m2": -3.67, "asymmetry": 0.44}, "C14": {"Vzz_1e21_V_per_m2": 2.02, "asymmetry": 0.15}, "C15": {"Vzz_1e21_V_per_m2": 3.69, "asymmetry": 0.16}, "C16": {"Vzz_1e21_V_per_m2": 3.35, "asymmetry": 0.02}, "C17": {"Vzz_1e21_V_per_m2": 4.37, "asymmetry": 0.25}, "C18": {"Vzz_1e21_V_per_m2": 4.15, "asymmetry": 0.26}, "C19": {"Vzz_1e21_V_per_m2": 2.28, "asymmetry": 0.51}, "H1": {"Vzz_1e21_V_per_m2": 2.69, "asymmetry": 0.04, "isotope": "2H", "quadrupole_coupling_size_MHz": 0.186, "highest_NQR_line_MHz": 0.142}, "H2": {"Vzz_1e21_V_per_m2": 2.9, "asymmetry": 0.05, "isotope": "2H", "quadrupole_coupling_size_MHz": 0.2, "highest_NQR_line_MHz": 0.153}, "H3": {"Vzz_1e21_V_per_m2": 2.78, "asymmetry": 0.07, "isotope": "2H", "quadrupole_coupling_size_MHz": 0.192, "highest_NQR_line_MHz": 0.147}, "H4": {"Vzz_1e21_V_per_m2": 2.94, "asymmetry": 0.07, "isotope": "2H", "quadrupole_coupling_size_MHz": 0.203, "highest_NQR_line_MHz": 0.156}, "H5": {"Vzz_1e21_V_per_m2": 2.93, "asymmetry": 0.07, "isotope": "2H", "quadrupole_coupling_size_MHz": 0.202, "highest_NQR_line_MHz": 0.155}, "H6": {"Vzz_1e21_V_per_m2": 2.78, "asymmetry": 0.04, "isotope": "2H", "quadrupole_coupling_size_MHz": 0.192, "highest_NQR_line_MHz": 0.146}, "H7": {"Vzz_1e21_V_per_m2": 2.8, "asymmetry": 0.08, "isotope": "2H", "quadrupole_coupling_size_MHz": 0.194, "highest_NQR_line_MHz": 0.149}, "H8": {"Vzz_1e21_V_per_m2": 2.82, "asymmetry": 0.03, "isotope": "2H", "quadrupole_coupling_size_MHz": 0.195, "highest_NQR_line_MHz": 0.148}, "H9": {"Vzz_1e21_V_per_m2": 2.94, "asymmetry": 0.05, "isotope": "2H", "quadrupole_coupling_size_MHz": 0.203, "highest_NQR_line_MHz": 0.155}, "H10": {"Vzz_1e21_V_per_m2": 3.13, "asymmetry": 0.21, "isotope": "2H", "quadrupole_coupling_size_MHz": 0.216, "highest_NQR_line_MHz": 0.173}, "O1": {"Vzz_1e21_V_per_m2": -14.2, "asymmetry": 0.12, "isotope": "17O", "quadrupole_coupling_size_MHz": 8.81, "highest_NQR_line_MHz": 2.64}, "O2": {"Vzz_1e21_V_per_m2": -17.5, "asymmetry": 0.08, "isotope": "17O", "quadrupole_coupling_size_MHz": 10.8, "highest_NQR_line_MHz": 3.24}, "O3": {"Vzz_1e21_V_per_m2": -17.8, "asymmetry": 0.28, "isotope": "17O", "quadrupole_coupling_size_MHz": 11.0, "highest_NQR_line_MHz": 3.25}, "O4": {"Vzz_1e21_V_per_m2": 14.9, "asymmetry": 0.14, "isotope": "17O", "quadrupole_coupling_size_MHz": 9.24, "highest_NQR_line_MHz": 2.76}, "N": {"Vzz_1e21_V_per_m2": -7.16, "asymmetry": 0.48, "isotope": "14N", "quadrupole_coupling_size_MHz": 3.54, "highest_NQR_line_MHz": 3.08}, "Cl": {"Vzz_1e21_V_per_m2": 35.2, "asymmetry": 0.2, "Vzz_axis": "towards a neighbouring C", "isotope": "35Cl", "quadrupole_coupling_size_MHz": 69.6, "highest_NQR_line_MHz": 35.0}}}, "ground_state": {"method": "r²SCAN+rVV10", "program": "dft", "energy_above_hull_meV_per_atom": 286, "magnetic_order": "none"}, "notes_on_the_results": {"notes": ["By Löwdin's projections, Cl's p orbital along the axis of Vzz holds 1.27 electrons, and the two across it 1.92 each on average. These counts move charge from anions to cations, so they compare only between sites with like neighbours, and to about 0.03 electron. In our tests such counts followed large changes of a gradient, but not always those of about 10%.", "Where the asymmetry is near 1, Vzz's sign and axis say little.", "The remaining notes are on the crystal's structure and ground state.", "In our tests on crystals of molecules, so narrow a gap in r²SCAN+rVV10 was typically 25 to 40% narrower than HSE06's, which may itself be too narrow."]}, "run_times": {"this_property": ["r²SCAN+rVV10 single point with electric field gradients (70 atoms, 60 k-points): 43 s on 16 vCPUs (Intel Xeon).", "r²SCAN+rVV10 single point (70 atoms, 60 k-points): 31 s on 16 vCPUs (AMD EPYC).", "Together these used 20 vCPU-minutes."]}}